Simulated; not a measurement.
{"formula": "Cu2SiSeS2", "space_group": "Imm2", "property": "point defect", "of": {"defect": "N on Se's site"}, "method": {"name": "HSE06 supercell at one k-point, with the atoms held where r²SCAN left them after a search in PBEsol, and corrected for its size", "program": "VASP 6.6.1, with our DFT code for the band gap and the permittivities, and pydefect 0.10.1 for the correction", "known_error": "Only two deep acceptors' levels were checked, which were 0.06 and 0.13 eV deeper than measured."}, "notes": ["Charges from +1 to −1 were calculated, in a supercell of 54 atoms whose images lie 11.1 Å apart. There, at one mean-value k-point, away from Γ, VASP relaxed six defect structures with PBEsol, and then, with r²SCAN, the best at each charge that the defect held. A relaxation stops, often at its first step in the second functional, once it is predicted to gain under 4 meV more in the first or 8 meV in the second, and that gain is counted. One that runs out of steps may have up to 50 meV left. The size correction (after Kumagai and Oba) uses a static permittivity of 9.8 to 12.5 by axis.", "Only the nearest neighbours are listed, so longer bonds may be left out.", "A shallow level's depth isn't the hybrid's own, since the model takes its mass and permittivity from the study in r²SCAN.", "The remaining notes are on the crystal's structure and ground state.", "r²SCAN puts Cu's and Ag's filled d levels too high, so such a compound's gap is typically 0.6 to 1.1 eV too narrow, and can close."], "caution": "Some of these results are doubtful; see the notes after them.", "structure": {"cell": {"a": 3.745, "b": 11.056, "c": 5.371}, "sites": [["Cu", "4d", 0, 0.3252, 0], ["Si", "2a", 0, 0, 0.0602], ["Se", "2b", 0, 0.5, 0.2856], ["S", "4d", 0, 0.1631, 0.2632]], "relaxed_in": "r²SCAN", "starting_structure": "a calculated one, made by putting other elements into a structure from the Materials Project or the Crystallography Open Database and relaxing it with the learned potential PET-OMat"}, "values": {"host_band_gap_eV": 1.26, "stable_charges": [0, -1], "transition_levels": [{"charges": "0/-1", "above_valence_band_eV": 0.06, "below_conduction_band_eV": 1.21, "kind": "shallow acceptor"}]}, "ground_state": {"method": "r²SCAN", "program": "our DFT code", "energy_above_hull_meV_per_atom": 5, "magnetic_order": "none"}, "notes_on_the_results": {"notes": ["VASP then ran HSE06 on two of the defect's structures and on the perfect cell, with the atoms held. Those are the states that were stable in r²SCAN or might become so, and the hybrid hasn't tested any other charge. The valence-band top is the perfect cell's highest level, moved by r²SCAN's step from its k-point to the true top, and the gap of 1.3 eV is HSE06's by our DFT code.", "As the Fermi level rises through the gap, the defect's charge goes from 0 to −1. (0/−1) is shallow: no deeper state of its hole was found, and a hydrogen-like model with a calculated band mass of 0.49 free-electron masses binds it by roughly 0.058 eV. No positive state was found to be stable in the gap.", "Counting from the valence-band top, the study from r²SCAN's energies, in the same gap, has (0/−1) shallow, about 0.058 eV from the valence-band top by a hydrogen-like model.", "At a charge of −1, it has 2 Si at 1.77 Å and 2 Cu at 2.08 to 2.16 Å, where Se had 2 Si at 2.38 Å and 2 Cu at 2.47 Å, and lies 0.4 Å off the site.", "In HSE06 some of the charge is in a band at a charge of 0, so that state is left out.", "These further numbers aren't settled. A state at a charge of 0 isn't counted, since some of the charge is in a band. If it is counted, then by HSE06's own states, at 0 and −1, (0/−1) lies 0.00 eV inside the valence band. The energy of so spread a hole depends on the cell. At its one k-point, the perfect crystal's highest filled level lies 0.27 eV below the valence-band top, and the hole gains up to 0.13 eV by exchange with itself.", "Another form of this crystal is 5 meV per atom lower, so this one may be unstable to a distortion that this supercell can't hold."]}, "run_times": {"this_property": ["Our DFT code, r²SCAN single point (6 atoms, 72 k-points): 6 s on 4 vCPUs (Intel Xeon 6975P-C).", "Our DFT code, HSE06 single point with band energies (6 atoms, 135 k-points, bands at 1 k-point): 36 s on 16 vCPUs (AMD EPYC).", "Our DFT code, r²SCAN single point with band energies (6 atoms, 243 k-points, bands at 4 k-points): 10 s on 4 vCPUs (AMD EPYC).", "Our DFT code, r²SCAN DFPT Γ-point phonons, permittivity and Born charges with their ground state (6 atoms, 320 k-points, further k-points of its own for the field's response): 2.4 min on 4 vCPUs (Intel Xeon 6975P-C).", "pydefect, finite-size charge corrections, 6 runs: 2 to 3 s each on 4 vCPUs, summing to 15 s.", "Its runs, timed or not, include those on the perfect crystal, and the semilocal search for the defect's structures."]}}